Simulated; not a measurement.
{"formula": "InGaS3", "space_group": "Cmc2_1", "property": "point defect", "of": {"defect": "S on In's site"}, "method": {"name": "HSE06 supercell at one k-point, with the atoms held where r²SCAN+rVV10 left them after a search in PBEsol, and corrected for its size", "program": "VASP 6.6.1, with our DFT code for the band gap and the permittivities, and pydefect 0.10.1 for the correction", "known_error": "This sort of defect wasn't checked systematically, but donors' levels deeper than 0.1 eV were 0.3 eV from measured ones on average, and anion vacancies' 0.5 eV; it binds localised holes less deeply than our study in r²SCAN, by up to 2 eV in the widest gaps."}, "notes": ["Charges from +3 to −1 were calculated, in a supercell of 50 atoms whose images lie 9.7 Å apart. There, at one mean-value k-point, away from Γ, VASP relaxed 19 defect structures with PBEsol, and then, with r²SCAN+rVV10, the best at each charge that the defect held. A relaxation stops, often at its first step in the second functional, once it is predicted to gain under 4 meV more in the first or 8 meV in the second, and that gain is counted. One that runs out of steps may have up to 50 meV left. The size correction (after Kumagai and Oba) uses a static permittivity of 6.7 to 12.6 by axis.", "Only the nearest neighbours are listed, so longer bonds may be left out.", "The remaining notes are on the crystal's structure and ground state.", "The gap in r²SCAN+rVV10 is typically 20 to 30% too narrow, by our tests."], "caution": "Some of these results are doubtful; see the notes after them.", "values": {"host_band_gap_eV": 2.77, "stable_charges": [1, 0, -1], "transition_levels": [{"charges": "+1/0", "above_valence_band_eV": 0.73, "below_conduction_band_eV": 2.04}, {"charges": "0/-1", "above_valence_band_eV": 1.24, "below_conduction_band_eV": 1.53}]}, "structure": {"cell": {"a": 3.763, "b": 19.235, "c": 6.157}, "sites": [["In", "4a", 0, 0.1667, 0], ["Ga", "4a", 0, 0.3856, 0.0555], ["S", "4a", 0, 0.0646, 0.7064], ["S", "4a", 0, 0.2797, 0.2402], ["S", "4a", 0, 0.3969, 0.6948]], "relaxed_in": "r²SCAN+rVV10", "starting_structure": "a calculated one from the Materials Project"}, "ground_state": {"method": "r²SCAN+rVV10", "program": "our DFT code", "energy_above_hull_meV_per_atom": 0, "magnetic_order": "none"}, "notes_on_the_results": {"notes": ["VASP then ran HSE06 on four of the defect's structures and on the perfect cell, with the atoms held. Those are the states that were stable in r²SCAN or might become so, and the hybrid hasn't tested any other charge. The valence-band top is the perfect cell's highest level, moved by r²SCAN's step from its k-point to the true top, and the gap of 2.8 eV is HSE06's by our DFT code.", "As the Fermi level rises through the gap, the defect's charge goes from +1 to 0, then −1. (+1/0) lies 0.73 eV above the valence-band top and 2.04 eV below the conduction-band bottom. (0/−1) lies 1.24 eV above the valence-band top and 1.53 eV below the conduction-band bottom.", "Counting from the valence-band top, the study from r²SCAN+rVV10's energies, in the same gap, has (+1/0) unsettled at 0.72 eV; (0/−1) at 1.39 eV. That study's energy at a charge of 0 isn't plain r²SCAN's, whose self-interaction tends to spread a carrier. The trapped hole's energy is taken from its orbital, as calculated in the same structure without that carrier.", "At a charge of +1, it has 6 S at 2.28 to 2.68 Å, where In had 6 S at 2.54 to 2.68 Å. At a charge of 0, with one unpaired electron and 79% of the atoms' spin on two S, it has 2 S at 2.08 Å, where In had 6 S at 2.54 to 2.68 Å (of which 4 S are now 2.96 to 3.11 Å away), and lies 0.7 Å off the site. At a charge of −1, it has 3 S at 2.08 to 2.80 Å, where In had 6 S at 2.54 to 2.68 Å (of which 3 S are now 3.43 to 3.68 Å away), and lies 1.2 Å off the site.", "At a charge of +1, HSE06 leaves a force of 0.9 eV/Å, net of any in the perfect cell, on an atom, so that state might gain up to some tenths of an eV by relaxing. With self-interaction taken out, the study in r²SCAN traps a hole 1.39 eV from the valence-band top, at a charge of 0. Methods can differ by half an eV or more on such a carrier, even on one structure.", "HSE06 often makes so wide a gap too narrow, by a few tenths of an eV or, in the widest, by over 2 eV, so levels may lie further from one edge or both than is given, and one just inside the true gap may be missed."]}, "run_times": {"this_property": ["Our DFT code, r²SCAN single point, 2 runs (10 atoms): 9 s (40 k-points) and 22 s (200 k-points) on 4 vCPUs (AMD EPYC).", "Our DFT code, r²SCAN single point with band energies, 3 runs (10 atoms): from 12 s (40 k-points, bands at 14 k-points) to 25 s (40 k-points, bands at 63 k-points) on 4 vCPUs (AMD EPYC), summing to 50 s.", "Our DFT code, HSE06 single point with band energies (10 atoms, 48 k-points, bands at 4 k-points): 66 s on 16 vCPUs (AMD EPYC).", "Our DFT code, r²SCAN DFPT Γ-point phonons, permittivity and Born charges with their ground state (10 atoms, 60 k-points, further k-points of its own for the field's response): 38 s on 16 vCPUs (AMD EPYC).", "pydefect, finite-size charge corrections, 26 runs: 2 to 3 s each on 4 vCPUs (AMD EPYC), summing to 56 s.", "Its runs, timed or not, include those on the perfect crystal, and the semilocal search for the defect's structures."]}}